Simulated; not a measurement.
{"formula": "KLiPdF6", "space_group": "P312", "property": "orbital make-up of the electronic states", "method": {"name": "r²SCAN, with Löwdin's projections of the states", "program": "our DFT code", "known_error": "In our tests on 61 crystals, our DFT code and VASP agreed within 0.05 eV on a centre and 1 point on a share nine times in ten, but another choice of orbitals often changes a share by 10 to 60% of itself, and typically moves a centre by 0.1 eV, or by 0.3 for an early metal's d and 0.7 for a metal's p."}, "notes": ["Our DFT code projects the states on free atoms' orbitals, made orthogonal by Löwdin's method, and our own script averages over energy, so counts and shares are approximate.", "A shell's centre is the mean energy of the middle 80% of its filled states, over all its element's atoms, and its marks are the means around their 10% and 90% points. Its count includes its share of the bonds, so a formally empty shell has one too.", "What a shell has below the lowest energy that is counted, as in the 2s bands of N, O and F, is left out, so its count can be short.", "Energies are from the valence-band top, and states are counted down to −12 eV, or −17 for K 3p. A shell may have gaps between its marks, so its centre is a mean and needn't be a level. Weight in a distant band can pull a mark far out, and the centre too.", "The shares of the highest filled and the lowest empty state are means over any states that are degenerate with them. Those within 0.3 eV can differ, since a flatter band nearby can outweigh that state.", "The rest of the states lies in shells that aren't named, such as most elements' outer s, or in no orbital, as between the atoms. Most metals' empty p shells aren't projected on, so their neighbours' counts and shares take in part of that weight.", "The remaining notes are on the crystal's structure and ground state.", "In our tests on compounds of Rh, Ir, Pd, Pt or Au with oxygen or a halogen, the gap in r²SCAN was typically 30 to 50% narrower than HSE06's, which may itself be too wide."], "structure": {"cell": {"a": 5.183, "c": 5.829}, "sites": [["K", "1a", 0, 0, 0], ["Li", "1d", "1/3", "2/3", 0.5], ["Pd", "1f", "2/3", "1/3", 0.5], ["F", "6l", 0.3709, 0.0174, 0.6845]], "relaxed_in": "r²SCAN", "starting_structure": "a calculated one from the Alexandria database"}, "values": {"filled_shells": {"K 3p": {"electrons_per_atom": 6.0, "centre_eV": -9.78, "lower_mark_eV": -9.8, "upper_mark_eV": -9.7}, "Pd 4d": {"electrons_per_atom": 7.5, "centre_eV": -3.16, "lower_mark_eV": -5.4, "upper_mark_eV": -0.1}, "F 2p": {"electrons_per_atom": 5.6, "centre_eV": -2.43, "lower_mark_eV": -4.7, "upper_mark_eV": -0.8}}, "shares_within_0.3_eV_of_the_valence_band_top_percent": {"F 2p": 53, "Pd 4d": 45, "the rest": 3}, "shares_within_0.3_eV_of_the_conduction_band_bottom_percent": {"Pd 4d": 50, "F 2p": 45, "the rest": 5}, "shares_of_the_highest_filled_state_percent": {"F 2p": 55, "Pd 4d": 43, "the rest": 2}, "shares_of_the_lowest_empty_state_percent": {"Pd 4d": 51, "F 2p": 44, "the rest": 5}}, "ground_state": {"method": "r²SCAN", "program": "our DFT code", "energy_above_hull_meV_per_atom": 15, "magnetic_order": "none"}, "notes_on_the_results": {"notes": ["The highest energy at which K 3p holds most of the states is −9.67 eV, and the next band begins 4.10 eV above that."]}, "run_times": {"this_property": ["Our DFT code, r²SCAN single point with density of states (9 atoms, 180 k-points, 1,690-point k-mesh for the density of states): 7 s on 16 vCPUs (AMD EPYC)."]}}